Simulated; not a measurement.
{"formula": "YSiO2N", "space_group": "C2/c", "property": "relaxed structure and formation energy", "method": {"name": "r²SCAN", "program": "dft", "known_error": "On oxides and halides in our tests, it missed measured formation enthalpies by 0.07 eV per atom and volumes by 1% on average. Its competing phases and elements may have used any of our builds. Put on one zero, their energies agreed within 0.13 meV per atom in nine of ten, but about one magnetic run in fifty ended in another state."}, "notes": ["A learned potential took the relaxation's first steps, and DFT finished it. No distortion of lower symmetry was looked for, except any that an order of spins or orbitals brings, so the crystal may be unstable against one.", "The hull is built from a list of measured and predicted phases of these elements, in the same method. Most of those were relaxed by a learned potential and then loosely by DFT, which in a few left the potential's cell as it was.", "In our tests the cohesive energies of 22 transition metals missed by 0.4 eV per atom on average, and a compound carries its elements' errors in proportion.", "A label such as Y1 counts that element's sites, in the structure's order.", "The gap in r²SCAN is typically 20 to 30% too narrow, by our tests."], "values": {"formation_energy_eV_per_atom": -2.88, "energy_above_hull_meV_per_atom": 0, "cohesive_energy_eV_per_atom": 6.73, "band_gap_eV": 4.79, "gap_is_direct": false, "least_direct_gap_eV": 4.8, "density_g_per_cm3": 4.17, "volume_Å3_per_atom": 12.99, "magnetic_order": "none", "dimensions_of_bonding": 3, "is_polar": false, "nearest_neighbours_Å": {"Si–O": 1.64, "Si–N": 1.69, "Y–O": 2.23}, "neighbours": {"Y1, Y2 and Y5": "6 O at 2.23 to 2.76 Å and 2 N at 2.37 to 2.42 Å", "Y3": "6 O (2 at 2.27, 2 at 2.43 and 2 at 2.81 Å) and 2 N at 2.43 Å", "Y4": "6 O (2 at 2.23, 2 at 2.58 and 2 at 2.70 Å) and 2 N at 2.39 Å", "Si1, Si2 and Si3": "2 O at 1.64 Å and 2 N at 1.69 to 1.71 Å [SiO₂N₂ tetrahedron, angles 103 to 120°]", "O1 and O6": "1 Si at 1.64 Å and 3 Y at 2.23 to 2.70 Å", "O2, O4 and O5": "1 Si at 1.64 Å and 3 Y (1 at 2.24 to 2.28 and 2 at 2.51 to 2.76 Å)", "O3": "1 Si at 1.64 Å and 3 Y (1 at 2.23, 1 at 2.50 and 1 at 2.81 Å)", "N1, N2 and N3": "2 Si at 1.69 to 1.71 Å (124° apart) and 2 Y at 2.37 to 2.43 Å"}, "shortest_distances_of_other_pairs_Å": {"Si–Si": 3.0, "Y–Si": 3.07, "Y–Y": 3.78}, "lowest_mixture_of_other_formulas": [{"formula": "Y2SiO5", "space_group": "C2/c", "share_of_atoms": 0.4, "formation_energy_eV_per_atom": -3.656, "structure_is_from": "the Materials Project"}, {"formula": "Si3N4", "space_group": "P6_3/m", "share_of_atoms": 0.35, "formation_energy_eV_per_atom": -1.283, "structure_is_from": "the Materials Project"}, {"formula": "Y2O3", "space_group": "Ia-3", "share_of_atoms": 0.25, "formation_energy_eV_per_atom": -3.871, "structure_is_from": "the Materials Project"}], "energy_above_that_mixture_meV_per_atom": -1}, "measured": ["Measured at an unlisted temperature: a = 6.997 Å, b = 12.147 Å, c = 18.255 Å and β = 90.73° (Kitagawa et al., Chemistry of Materials, 2021; COD 4004051). The relaxed volume is 0.5% larger. In the measured cell, the relaxed fractional coordinates put every atom within 0.08 Å of its measured place.", "Measured: volume 12.93 Å³/atom (296 K, diffraction)."], "structure": {"cell": {"a": 7.03, "b": 12.197, "c": 18.19, "beta": 90.86}, "sites": [["Y", "4a", 0, 0, 0], ["Y", "4e", 0, 0.0084, 0.25], ["Y", "4e", 0, 0.3186, 0.25], ["Y", "4e", 0, 0.6551, 0.25], ["Y", "8f", 0.0196, 0.3344, 0.5006], ["Si", "8f", 0.0798, 0.1722, 0.6288], ["Si", "8f", 0.205, 0.2106, 0.1211], ["Si", "8f", 0.2161, 0.4562, 0.125], ["O", "8f", 0.1383, 0.1535, 0.1982], ["O", "8f", 0.1435, 0.1555, 0.042], ["O", "8f", 0.1641, 0.4841, 0.7028], ["O", "8f", 0.1663, 0.483, 0.5465], ["O", "8f", 0.1942, 0.1769, 0.708], ["O", "8f", 0.1966, 0.175, 0.5516], ["N", "8f", 0.0421, 0.0524, 0.8732], ["N", "8f", 0.0538, 0.2888, 0.8746], ["N", "8f", 0.0966, 0.3355, 0.123]], "relaxed_in": "r²SCAN", "before_relaxation": {"source": "a measured one from the Crystallography Open Database", "space_group": "C2/c", "cell": {"a": 6.997, "b": 12.147, "c": 18.255, "beta": 90.73}, "sites": [["Y", "4a", 0, 0, 0], ["Y", "4e", 0, 0.0075, 0.25], ["Y", "4e", 0, 0.325, 0.25], ["Y", "4e", 0, 0.6564, 0.25], ["Y", "8f", 0.016, 0.335, 0.5007], ["Si", "8f", 0.0815, 0.1711, 0.6286], ["Si", "8f", 0.2063, 0.2093, 0.1217], ["Si", "8f", 0.2137, 0.4561, 0.1249], ["O", "8f", 0.1422, 0.152, 0.1988], ["O", "8f", 0.1479, 0.1547, 0.0421], ["O", "8f", 0.1602, 0.4861, 0.7031], ["O", "8f", 0.163, 0.4838, 0.5466], ["O", "8f", 0.1935, 0.1747, 0.708], ["O", "8f", 0.1974, 0.1732, 0.5513], ["N", "8f", 0.0429, 0.0512, 0.8733], ["N", "8f", 0.0529, 0.2885, 0.8744], ["N", "8f", 0.0963, 0.3349, 0.1231]]}}, "notes_on_the_results": {"notes": ["Its formula gives only the ratio of its atoms. Judged by their distances, some form Si3N3O6 groups.", "Through its 6 O and 2 N, each Y shares edges with 6 Y and 4 Si, and corners with 2 Y and 2 Si. Through its 2 O and 2 N, each Si shares edges with 4 Y, and corners with 2 Y and 2 Si (Si–N–Si 124°).", "The formation energy is relative to hcp Y (ferromagnetic in r²SCAN, unlike the real metal; the moments lower that metal by about 40 meV per Y atom), diamond Si, O₂ molecules and N₂ molecules.", "Another structure of this formula, one from the Materials Project in space group P6_122, lies 1 meV per atom above the crystal, which counts as a tie, and has nearly the same volume.", "The relaxed crystal is itself among the listed phases, and the Materials Project or the COD lists a sample in its space group.", "No moments survive from a start with parallel spins.", "The band gap is indirect, from the zone-boundary point k = (0, 1, 0) to Γ. The least direct gap lies at Γ. Here k is in the reciprocal axes of the conventional cell."]}, "run_times": {"relaxation_and_ground_state": ["The learned potential PET-MAD, first guess at the structure, which DFT may not use (60 atoms): 16 s on 4 vCPUs (Intel Xeon).", "r²SCAN single point, 2 runs (60 atoms): 19 s (12 k-points, spin-polarised) and 24 s (48 k-points) on 16 vCPUs (AMD EPYC).", "r²SCAN relaxation (60 atoms, 12 k-points, 6 steps): 18 s on 16 vCPUs (AMD EPYC).", "r²SCAN single point with band energies, 2 runs (60 atoms, 12 k-points): 18 s (bands at 10 k-points) and 27 s (bands at 33 k-points) on 16 vCPUs (AMD EPYC).", "Together these used 29 vCPU-minutes."]}}